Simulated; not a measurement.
{"step": "O3* → O2* + O*", "covered_by": "(Cp)*, 2 in the cell, or 1.3 a nm²", "abbreviations": {"Cp": "cyclopentadienyl, C5H5"}, "face": "Rh(111)", "about": "Part of a network of reactions for the thermal atomic layer deposition of Rh on itself. The slab was cut from the crystal at rev-vdW-DF2's lattice (a = 3.811 Å), and is 6.6 Å thick, with its lowest 50% of atoms held. In rev-vdW-DF2's tests of this slab with Cl, CO and an adatom, a finer k-mesh than the energies' moved an energy of adsorption by up to 0.01 eV (0.6%), a wider cell (where the site was the same) by 0.04 eV (2.1%), and more held layers by 0.06 eV (3.0%), where the percentages are of those energies' mean size. The clean slab has no moment in rev-vdW-DF2, but r²SCAN+rVV10 has a magnetic state that is 3 meV an atom lower, which isn't used.", "method": "Plane-wave PAW DFT in our DFT code. rev-vdW-DF2 made the structures and vibrations, from starts that learned potentials proposed, and r²SCAN+rVV10, optB88-vdW and RPBE are single points on those structures. optB88-vdW is close kin to rev-vdW-DF2, so their agreement shows little. RPBE has no dispersion, so it binds large fragments too weakly, to the slab and to each other. A star marks what is adsorbed. Energies are electronic, with no zero-point energy unless they say so. PET-MAD ran with D3 dispersion. The slab is Rh100, with its lowest 50 atoms held, in a cell of 1.57 nm² by 22.5 Å, with a dipole correction. Its k-mesh is 2×2 shifted for structures and 3×3 for energies, which are extrapolated from a Gaussian smearing of 0.2 eV. Each energy had a search for lower electronic states. rev-vdW-DF2's also tested for a magnet, and the other methods have spin only where it found one. In a bond or a structure the slab's atoms are marked (s) and the layer's (l), and z is from the slab's highest atom under the layer alone. Atoms count as bonded within 1.22 times the sum of their covalent radii plus 0.1 Å, and hollows of different stacking aren't told apart. Wavenumbers are with the slab held still, so by the reduced mass the stretch of a bond to one of its atoms is too low, by up to about half where that atom is much the lighter. The layer is held still too, so the stretch of a heavy atom's bond to one of its light atoms can be several times too low. The layer's copies are spectators, and whatever the equation names is added to them. Every structure has that same count, which stay whole on the slab but are arranged anew, and its energy is taken against the layer alone, as its own search arranged it, which needn't be the lowest way. What is added can squeeze the spectators into the rest of a small cell, which can cost more than on a wide face at this coverage. Only a metal atom that is added, bare or in a complex, may bond to spectators, and not if one of its ligands is their like. Any other bond to one counts as another species, and so as another step. Whether such a layer would form, or last at a process's temperature, isn't tested here. Each reactant and product is at its lowest found, in a cell of its own with the whole layer. But O3* was sought by landing the free molecule, so a lower form may lie behind a barrier. A path may pass through such a form, and the values still count from the given one.", "the_layer_alone_in_rev-vdW-DF2": {"copies_by_their_bonds": {"C to 1 Rh (×5)": 2}}, "search": "The learned potential PET-MAD began 18 scans and 40 guesses with the bonds half made, tried tops in 80 further arrangements of the spectators, and refined the lowest. DFT tried 3 of its lowest paths, and a lower one may exist. Moves between sites, of the spectators too, are taken to be faster than the step.", "known_errors": ["Against 15 barriers of small molecules on Ru, Rh, Ir and NiAl, derived from measurements (three are those of functionals that match molecular beams, one of them RPBE), the mean absolute error was 0.41 eV (46% of the mean size) in rev-vdW-DF2, 0.50 (55%) in r²SCAN+rVV10, 0.35 (39%) in optB88-vdW and 0.16 (18%) in RPBE. On average rev-vdW-DF2 put the 7 from the gas 0.56 eV (77%) too low, the 5 splittings on the surface 0.29 eV (31%) too low and the 3 recombinations 0.28 eV (22%) too high. In rev-vdW-DF2, 29 differences between them of over 0.2 eV (0.87 on average) were 58% off, and 86% had the right sign. So rev-vdW-DF2 missed our pass mark (0.2 eV and 25%, with differences under 50% off and 85% right in sign). RPBE met it. Trends between faces are barely tested. No measured case had a halogen, a precursor or a large ligand, or was on Mo or a silicide.", "That check is of clean faces. Among spectators only two values were checked, water's binding among O on Ru and CO's barrier to burning among O on Rh (with 0.44 of a layer, against the measured 0.5), and the mean absolute error was 0.18 eV (20% of the mean size) in rev-vdW-DF2, 0.33 (37%) in r²SCAN+rVV10, 0.18 (21%) in optB88-vdW and 0.27 (30%) in RPBE. These are too few for a pass.", "A lower arrangement may exist. A fragment that is no step's reactant has seldom had such a start.", "Of 161 random states and tops on covered faces, a search twice as long from another seed found one lower by over 0.1 eV for 29 (18%), by 1.12 eV at most, and only a higher one for 25. It found one for 1 of the 2 that had none.", "In 14 random cases with no spin in the narrower cells, VASP's r²SCAN+rVV10 gave the saddles' heights over their two ends within 0.008 eV of this program's on average (1.0% of their mean size), and 0.04 eV at worst."], "outcome": "On the lowest proposed path DFT found no saddle, and its start relaxed straight to the products. The top is no stationary point: DFT relaxed it with its reacting coordinates held where PET-MAD's path was highest, and with springs on any other bond within the adsorbate that was about to part.", "top_above_the_free_molecule_eV": {"covered": {"rev-vdW-DF2": -3.14, "r²SCAN+rVV10": -3.58, "optB88-vdW": -3.25, "RPBE": -1.99, "range": "1.59 eV, 53% of their mean size (0.44 eV without RPBE)", "signs": "agree"}}, "top_above_the_products_eV": {"covered": {"rev-vdW-DF2": 2.22, "r²SCAN+rVV10": 2.39, "optB88-vdW": 2.23, "RPBE": 2.2, "range": "0.19 eV, 8% of their mean size (0.17 eV without RPBE)"}}, "entrance": "PET-MAD pressed the molecule through the layer onto the slab and lifted it off in several ways, and DFT relaxed only the highest point of the lowest one or two, with the height of its centre held and springs that keep its bonds from stretching far, which can raise it. A point whose layer then moved by over 0.8 Å is passed over, so the easiest way in may be lower. It lay 3.7 Å from the slab, and at -0.62 eV against the free molecule in rev-vdW-DF2. So no clear barrier over the gas was seen, but the potential may hide one further in.", "rates": {"about": "By transition-state theory, at kT/h over the highest in free energy of the top and the two sides, with no tunnelling, diffusion or count of equivalent paths. Where two fragments meet, a constant is per site, and is to be multiplied by both coverages. The adsorbate's atoms vibrate harmonically on a rigid slab, with imaginary modes and those under 50 cm⁻¹ raised to that, which understates the entropy of what is loosely bound. They leave out the layer's own vibrations and the entropy of its arrangements. The reactants apart have no energy here, so no rise to them is counted.", "°C": [200, 300, 400], "backward": {"rev-vdW-DF2_zero_point_change_to_the_top_eV": -0.02, "rev-vdW-DF2_prefactor_over_the_top_at_300_°C_per_s": "1.1e+13", "log10_rate_constant_per_s": {"rev-vdW-DF2": [-10.4, -6.3, -3.4], "r²SCAN+rVV10": [-12.2, -7.8, -4.7], "optB88-vdW": [-10.5, -6.4, -3.5], "RPBE": [-10.2, -6.1, -3.3], "range": [2.0, 1.7, 1.4], "range_without_RPBE": [1.8, 1.5, 1.3]}}}, "in_rev-vdW-DF2": {"apart": {"O*": "O to 3 Rh", "O2*": "O to 1 Rh; O to 2 Rh"}, "along_the_path": {"top": {"eV_against_the_top_on_the_structures_mesh": 0.0, "parting_O2–O3_Å": 1.62, "bonded": "O to 1 Rh (×2); O to 2 Rh"}, "after": {"eV_against_the_top_on_the_structures_mesh": -1.61, "parting_O2–O3_Å": 3.14, "bonded": "O to 1 Rh (×2); O to 3 Rh"}}, "at_the_top": {"bonds_to_the_slab_Å": {"O1–Rh(s)": [2.07], "O2–Rh(s)": [2.19], "O3–Rh(s)": [2.03, 2.14]}, "own_bonds_Å": {"O1–O2": 1.36, "O2–O3": 1.62}, "bader_charge_e": -0.99, "bader_charges_e": {"O1": -0.35, "O2": -0.11, "O3": -0.53}, "work_function_eV": {"the_layer_alone": 4.38, "with_it": 4.57}, "wavenumbers_cm-1": "275i 135 158 238 269 411 447 506 823", "to_the_nearest_spectators_Å": ["O1–H(l) 2.80", "O3–C(l) 3.08"], "structure_Å": "O1 0.00 0.00 1.84; O2 -1.36 0.12 1.85; O3 -1.76 1.64 1.44; Rh(s) 0.70 -0.41 -0.07; Rh(s) -1.95 -0.48 -0.18; Rh(s) -3.25 1.88 -0.08; Rh(s) -0.60 2.01 -0.18; H(l) 0.97 2.57 2.40; C(l) -2.42 4.61 1.94"}}, "notes": ["O3* has no energy on this layer, as no state was found in which both stay whole, with no bond between them that would count as another species.", "On the clean face's lowest proposed path DFT found no saddle, as it only falls towards the products, so there is no top to compare.", "Some of the clean face's values are from a cell of another width."], "run_times": ["a search for a fragment's layers with the learned potential PET-MAD (160 atoms): 1,438 s on 16 vCPUs (AMD EPYC).", "anneals by molecular dynamics, and relaxations with a learned potential, and not DFT (120 atoms): 133 s on one shared H100.", "relaxations with a learned potential, and not DFT (120 atoms): 1 s on one shared H100.", "rev-vdW-DF2 relaxation of a slab in our DFT code, 4 runs (120 atoms): 124 to 197 s each on 16 vCPUs (AMD EPYC).", "rev-vdW-DF2 single point on a slab in our DFT code, with a search for lower electronic states, 4 runs (120 to 123 atoms): 63 to 3,073 s each on 16 vCPUs (AMD EPYC, Intel Xeon).", "a search for a fragment's poses with the learned potential PET-MAD (103 atoms): 1,157 s on 16 vCPUs (AMD EPYC).", "a search for a step's saddles with the learned potential PET-MAD, 2 runs (103 to 123 atoms): 1,159 to 1,983 s each on 16 vCPUs (AMD EPYC).", "a search for a fragment's poses among spectators with the learned potential PET-MAD (123 atoms): 1,434 s on 16 vCPUs (Intel Xeon).", "rev-vdW-DF2 search for a saddle and its ends in our DFT code, with the learned potential PET-MAD choosing the steps (123 atoms): 4,935 s on 16 vCPUs (Intel Xeon).", "r²SCAN+rVV10 single point on a slab in our DFT code, with a search for lower electronic states, 2 runs (120 to 123 atoms): 813 to 1,124 s each on 16 vCPUs (Intel Xeon).", "optB88-vdW single point on a slab in our DFT code, with a search for lower electronic states, 2 runs (120 to 123 atoms): 145 to 160 s each on 16 vCPUs (AMD EPYC).", "RPBE single point on a slab in our DFT code, with a search for lower electronic states, 2 runs (120 to 123 atoms): 152 to 201 s each on 16 vCPUs (Intel Xeon).", "rev-vdW-DF2 force constants of an adsorbate by finite differences in our DFT code (123 atoms): 717 s on 16 vCPUs (AMD EPYC)."]}